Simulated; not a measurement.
{"formula": "Ca2ScGaO", "space_group": "P4/mmm", "property": "band gap", "method": {"name": "HSE06, without phonons or spin–orbit coupling", "program": "dft", "known_error": "In our tests HSE06 closed several narrow gaps, of up to 0.3 eV, and an optical one of 0.75 eV. A zero can also be false where the real crystal has a lower symmetry."}, "notes": ["The calculation keeps the crystal's symmetry, so it could miss a gap that needs orbitals or charges to order, or atoms to pair."], "caution": "The crystal's structure or ground state is in some doubt; see the notes after the results.", "values": {"band_gap_eV": 0.0}, "structure": {"cell": {"a": 4.669, "c": 4.493}, "sites": [["Ca", "2e", 0, 0.5, 0.5], ["Sc", "1a", 0, 0, 0], ["Ga", "1c", 0.5, 0.5, 0], ["O", "1b", 0, 0, 0.5]], "relaxed_in": "r²SCAN", "starting_structure": "a calculated one from the Alexandria database"}, "ground_state": {"method": "r²SCAN", "program": "dft", "energy_above_hull_meV_per_atom": 81, "band_gap_eV": 0.0, "magnetic_order": "none"}, "notes_on_the_results": {"notes": ["The valence and conduction bands overlap, by at least 0.39 eV.", "The remaining notes are on the crystal's structure and ground state.", "The ground state's bands, in r²SCAN, touch or overlap only slightly, and that functional can close a real gap."]}, "run_times": {"this_property": ["HSE06 single point with band energies (5 atoms, 192 k-points, bands at 5 k-points): 13 s on 16 vCPUs (AMD EPYC)."]}}